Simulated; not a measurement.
{"formula": "CoIr3", "space_group": "P6_3/mmc", "property": "band gap", "method": {"name": "HSE06, without phonons or spin–orbit coupling", "program": "dft", "known_error": "In our tests HSE06 closed several narrow gaps, of up to 0.3 eV, and an optical one of 0.75 eV. A zero can also be false where the real crystal has a lower symmetry."}, "notes": ["The remaining notes are on the crystal's structure and ground state.", "r²SCAN puts the magnetic metals Cr, Fe and Co too low in energy beside many of their compounds, so one that has been made can seem unstable, most of all where that element is among its competing phases.", "r²SCAN can give a metal moments that are too large, or that the real one lacks, and can choose the wrong order."], "caution": "The crystal's structure or ground state is in some doubt; see the notes after the results.", "structure": {"cell": {"a": 5.386, "c": 4.324}, "sites": [["Co", "2c", "1/3", "2/3", 0.25], ["Ir", "6h", 0.8311, 0.6622, 0.25]], "relaxed_in": "r²SCAN", "starting_structure": "a calculated one from the Alexandria database"}, "values": {"band_gap_eV": 0.0}, "ground_state": {"method": "r²SCAN", "program": "dft", "energy_above_hull_meV_per_atom": 46, "band_gap_eV": 0.0, "band_gap_with_spin_orbit_eV": 0.0, "magnetic_order": "ferromagnetic"}, "notes_on_the_results": {"notes": ["Neither spin has a gap at the Fermi level in HSE06.", "The remaining notes are on the crystal's structure and ground state.", "Another structure of this formula, one built by analogy with a form of NiIr₃, in space group I4/mmm, lies 43 meV per atom below the crystal."]}, "run_times": {"this_property": ["HSE06 single point with band energies (8 atoms, 175 k-points, bands at 10 k-points, spin-polarised): 2.7 min on 16 vCPUs (Intel Xeon).", "HSE06 single point (8 atoms, 175 k-points, spin-polarised): 34 s on 16 vCPUs (Intel Xeon).", "Together these used 52 vCPU-minutes."]}}